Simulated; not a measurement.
{"series": "Guests put into the same voids of amorphous W₂N, in which only the guest changes", "guest": "Y", "host": "amorphous W₂N", "what": "One extra Y atom, put in turn into each cell's roomiest void and the roomiest that lies 4.5 Å or more from that, and the lowest way that was found out of the place in which it comes to rest. That can be the site of a host atom, which it has pushed away. These are single hops, often uphill or with neighbours moving too, and not a path across the film.", "method": "Plane-wave PAW DFT in our DFT code, in neutral cells at the host's own lattice, with a Gaussian smearing of 0.1 eV and no vibrational terms. r²SCAN relaxed the atoms to about 0.025 eV/Å, and ran climbing-image elastic bands to 0.06, at the one k-point (¼, ¼, ¼) and without the program's default test that a top has only one unstable direction. Its energies are single points with a search for lower electronic states, on a shifted 2×2×2 mesh, with a smooth cutoff centred on 510 eV, and are extrapolated to no smearing. PBEsol and RPBE have the same structures, scaled to the host's volume in that functional, with no relaxation or search of their own, so a very low barrier can come out negative. They start from r²SCAN's state, or for a foreign guest from V to Ni afresh, with a moment on it.", "search": "The learned potential PET-MAD-S 1.6 let the guest fall, up to six times, to any lower state that it found within 2 Å or behind a barrier under 0.3 eV. It then pulled it in up to 16 directions until it rested in a well 2 Å or more away, and relaxed up to six of those paths. r²SCAN ran up to four of the lowest. From r²SCAN's start, another learned potential then made bands to up to 32 points around the guest, and r²SCAN ran up to three of the lowest. Where r²SCAN met a lower start, both searches proposed again from there, for up to six rounds in all. r²SCAN's lowest band from the last start that moves the guest 1.8 Å or more is given, with any that ends in a well preferred.", "definitions": "The solution energy is the cell's with the guest, less the host's and that of an atom of the guest's element. Where the host relaxed to a lower state once the guest was taken out, that state is the reference (host_settled_by_eV). The barrier is the path's top over its start, and the top over the element is the sum of those two. Any settling of the glass along the path counts in its top and end. Where the guest's resting place includes the chief moves of a still lower state, which the same cell reached once a guest was taken out in another run, that one is the reference (host_settled_in_another_run_by_eV). An element's reference is its crystal, relaxed in each functional: hexagonal close-packed Y (μB an atom: 0.7 in r²SCAN, though the real metal is no magnet). A rate is (kT/h) exp(−barrier/kT), with that prefactor assumed, for a guest that is already at the start. It ignores the hop back, and so is no rate of diffusion. Neighbours lie within 0.45 Å of the sum of the two covalent radii. Charges and volumes are Bader's, and are null where the program warned of unstable basins at or beside the guest, and for Be, whose charges proved erratic. Moments are Hirshfeld's, and in a host that is otherwise no magnet a small one on the cell alone may be an artefact. atoms_near lists those within 3.6 Å of the guest, by their x, y and z from it in Å. band is at the one k-point, and gives each image's distance of the guest from its start in Å, and its energy in eV. Of the other bands, an unfinished one was usually stopped as too high, so its top is no saddle, and one to no well ends under 0.05 eV below its top. band's_warnings are the program's own codes. estimated_change_at_a_relaxed_volume_eV comes from the pressures and the bulk modulus, and isn't included in any value.", "lab_check": "This missed its check. It rests on three loose measurements of Cu's activation energy, with a mark of 25% on average. The last probably includes the energy of solution, and our mean top over the element is 58% under it. We found no value that we could use for amorphous Ta–N, Ta–Si–N, Ti–Si–N, W–N or a carbide. In 32 scored cases in metallic glasses the same barrier was on average 53% off, and too low in all. So these single hops' barriers and rates shouldn't be taken for those of long-range diffusion. No solution energy was checked.", "known_errors": "Sites differ, so in nitrides and carbides a case's mean solution energy has a standard error of about 0.24 eV (34% of its typical size), and its mean barrier one of 0.23 eV (18%). In other hosts those are 0.16 eV (26%) and 0.18 eV (16%). A missed path leaves a barrier too high, and a missed site leaves a solution energy too high and usually its barrier too low. A settling of the glass that no run exposed counts as binding, and leaves a solution energy too low. The later rounds of the search lowered the first round's top by over 0.1 eV in 161 of 791 voids. In 5% of hops the motion across the top is chiefly the host's, so the barrier of the guest's own step may differ. In 15 cases, a search twice as hard from another seed moved 90 solution energies by a mean of 0.24 eV (31% of their mean size): 22 down and 14 up by over 0.1 eV, and at worst by 2.0. It moved 88 barriers by a mean of 0.29 eV (22% of their mean size): 22 down and 24 up by over 0.1 eV, and at worst by 2.5. It moved those 15 cases' mean barriers by a mean of 0.16 eV (12% of their mean size). Going from the one k-point to the mesh moved 1309 barriers of voids and vacancies by a mean of 0.05 eV (5% of their mean size), and a 3×3×3 mesh then moved 16 voids' barriers by a mean of 0.02 eV (1% of their mean size). VASP's r²SCAN, on the same structures, differed from 23 barriers by a mean of 0.005 eV (0.5% of their mean size). The test of a top's order left 13 voids' barriers unchanged, 12 of them in metallic glasses. Three more, in trial cells of nitrides, gave no comparison, as the repeat found a lower start. No larger cell was tried.", "the_host": {"cells": "3 periodic cells with no surface, chosen from four or five for a low energy and no strong Bragg peak, though so small a cell can be partly ordered or demixed. Learned potentials quenched them from the melt (PET-MAD-S 1.6 at about 300 K/ps), with springs to keep hot anions from pairing. The learned PET-MAD-S 1.6 annealed each briefly and kept whichever of 520 or more local disturbances, swaps of unlike atoms among them, lowered it, and r²SCAN relaxed it to about zero stress. Such a glass can still settle further, and a deposited film can be more porous, less pure or crystalline.", "atoms_in_a_cell": {"N": 36, "W": 72}, "in_r²SCAN_without_spin": {"density_g_cm3": 16.05, "one_cell's_rough_bulk_modulus_GPa": 280, "states_at_the_Fermi_level_per_eV_and_atom": 0.44, "mean_Bader_charges_e": {"N": -1.51, "W": 0.76}}}, "over_the_voids": {"solution_energy_eV": {"count": 6, "mean": {"r²SCAN": -1.5, "PBEsol": -1.63, "RPBE": -1.12}, "r²SCAN's_range": [-2.24, -0.68], "r²SCAN's_standard_error": 0.22, "methods'_agreement_beyond_0.05_eV": {"on_each_member's_sign": {"agree": 6, "disagree": 0}, "on_each_pair's_order": {"agree": 12, "disagree": 2, "too_close_to_tell": 1}}}, "barrier_eV": {"count": 6, "mean": {"r²SCAN": 2.58, "PBEsol": 2.55, "RPBE": 2.22}, "r²SCAN's_range": [2.04, 3.2], "r²SCAN's_standard_error": 0.19, "methods'_agreement_beyond_0.05_eV": {"on_each_member's_sign": {"agree": 6, "disagree": 0}, "on_each_pair's_order": {"agree": 11, "disagree": 3, "too_close_to_tell": 1}}}, "top_over_the_element_eV": {"count": 6, "mean": {"PBEsol": 0.92, "RPBE": 1.1}, "r²SCAN's_range": [0.51, 2.52], "r²SCAN's_standard_error": 0.3, "methods'_agreement_beyond_0.05_eV": {"on_each_member's_sign": {"agree": 6, "disagree": 0}, "on_each_pair's_order": {"agree": 11, "disagree": 3, "too_close_to_tell": 1}}}}, "voids": [{"cell": 1, "solution_energy_eV": {"r²SCAN": -2.24, "PBEsol": -2.74, "RPBE": -1.9}, "barrier_eV": {"r²SCAN": 3.08, "PBEsol": 3.29, "RPBE": 2.82}, "top_over_the_element_eV": {"r²SCAN": 0.84, "PBEsol": 0.55, "RPBE": 0.91}, "end_over_start_eV": {"r²SCAN": 2.8, "PBEsol": 2.99, "RPBE": 2.58}, "log10_of_the_hop's_rate_per_s": {"100 °C": {"r²SCAN": -28.7, "PBEsol": -31.5, "RPBE": -25.1, "spread": 6.4}, "400 °C": {"r²SCAN": -9.9, "PBEsol": -11.5, "RPBE": -7.9, "spread": 3.6}}, "in_r²SCAN": {"start's_distance_from_the_void_Å": 0.3, "at_the_start": {"neighbours": {"N": {"count": 5, "shortest_Å": 2.25, "mean_Å": 2.42}, "W": {"count": 11, "shortest_Å": 2.98, "mean_Å": 3.22}}, "charge_e": 1.79, "volume_Å³": 12.5, "moment_μB": 0.0, "atoms_near": "N 1.09 -0.24 -1.96; N 1.59 -1.48 0.63; N 0.86 2.09 0.12; N -1.61 1.53 -1.29; N -0.83 -2.44 -0.97; W 0.35 -2.00 2.17; W -0.47 0.83 -2.82; W -2.67 1.31 0.41; W -2.08 -0.48 2.18; W 2.68 -1.02 -1.07; W -2.71 -1.34 -0.49; N -0.22 -0.26 3.11; W -0.61 2.78 1.33; W 2.02 1.76 -1.75; N -2.13 -0.70 -2.38; W 0.37 -2.22 -2.65; W 1.11 -3.33 -0.34"}, "host_atoms_displaced_over_1_Å_at_the_start": {}, "rise_in_the_cell's_pressure_on_insertion_GPa": 1.24, "estimated_change_at_a_relaxed_volume_eV": {"solution_energy": -0.03, "barrier": -0.15}, "at_the_top": {"neighbours": {"N": {"count": 4, "shortest_Å": 2.21, "mean_Å": 2.6}, "W": {"count": 12, "shortest_Å": 2.9, "mean_Å": 3.26}}, "charge_e": 1.68, "volume_Å³": 13.8, "moment_μB": 0.0, "atoms_near": "N 0.30 -0.63 2.09; N -1.54 0.27 -1.58; W 2.38 -1.06 -1.27; N -0.98 2.75 -0.35; W 2.26 -1.11 1.54; W -2.82 0.90 -0.21; N 1.81 2.45 -0.06; W -0.14 -0.01 -3.04; W 1.66 1.64 -1.98; W -1.14 2.25 1.75; W 1.01 1.01 2.86; N -0.54 -3.17 -0.68; W 3.22 1.03 0.49; W -0.52 -2.22 2.69; N -2.32 -2.00 1.79; W -1.32 2.24 -2.45; N -2.93 0.93 1.87"}, "moving_most_across_the_top": "the guest", "at_the_end": {"neighbours": {"N": {"count": 4, "shortest_Å": 2.24, "mean_Å": 2.35}, "W": {"count": 12, "shortest_Å": 2.79, "mean_Å": 3.2}}, "charge_e": 1.66, "volume_Å³": 12.6, "moment_μB": 0.0}, "jump_Å": 3.55, "neighbours_left_behind": 12, "other_atoms_that_moved_over_1_Å": ["W 2.6"], "band": [[0.0, 0.0], [0.4, 0.13], [1.3, 0.17], [1.6, 1.08], [1.6, 2.8], [1.7, 2.21], [1.8, 1.24], [1.9, 1.6], [2.4, 2.14], [3.0, 2.86], [3.5, 2.67]], "other_bands'_tops_eV": ["2.89", "3.18 (unfinished)", "3.36 (unfinished)", "2.99 (unfinished)"], "moved_with_spin": false, "rise_in_the_cell's_pressure_from_start_to_top_GPa": 2.07}}, {"cell": 1, "doubts": ["Some of these results are doubtful; see the notes after them."], "solution_energy_eV": {"r²SCAN": -1.34, "PBEsol": -1.54, "RPBE": -1.17}, "barrier_eV": {"PBEsol": 2.09, "RPBE": 2.0}, "top_over_the_element_eV": {"PBEsol": 0.55, "RPBE": 0.83}, "end_over_start_eV": {"PBEsol": 0.39, "RPBE": 0.53}, "log10_of_the_hop's_rate_per_s": {"100 °C": {"r²SCAN": -16.8, "PBEsol": -15.4, "RPBE": -14.1, "spread": 2.7}, "400 °C": {"r²SCAN": -3.3, "PBEsol": -2.5, "RPBE": -1.8, "spread": 1.5}}, "in_r²SCAN": {"start's_distance_from_the_void_Å": 1.4, "at_the_start": {"neighbours": {"N": {"count": 6, "shortest_Å": 2.28, "mean_Å": 2.46}, "W": {"count": 9, "shortest_Å": 2.94, "mean_Å": 3.39}}, "charge_e": 1.92, "volume_Å³": 13.6, "moment_μB": 0.0, "atoms_near": "N -1.95 0.85 -0.82; N 0.48 1.55 -1.61; N -1.87 -0.51 1.31; N 1.43 -1.70 0.75; N 0.01 -1.42 -2.12; W -2.19 1.54 1.22; N -0.52 1.74 2.32; W 1.07 -2.68 -1.01; W -1.17 2.65 -1.32; W 1.88 2.60 -0.51; W 2.61 -0.51 2.05; N 3.20 1.06 -0.67; W -1.78 -2.28 -1.88"}, "host_atoms_displaced_over_1_Å_at_the_start": {"N": 2, "W": 3}, "rise_in_the_cell's_pressure_on_insertion_GPa": 3.02, "estimated_change_at_a_relaxed_volume_eV": {"solution_energy": -0.15, "barrier": -0.16}, "at_the_top": {"neighbours": {"N": {"count": 5, "shortest_Å": 2.18, "mean_Å": 2.46}, "W": {"count": 11, "shortest_Å": 2.81, "mean_Å": 3.43}}, "charge_e": 1.91, "volume_Å³": 14.0, "moment_μB": 0.0, "atoms_near": "N 1.25 -1.16 -1.35; N -0.70 -0.03 2.09; N -0.79 2.08 0.12; N 1.94 1.52 -1.13; W -0.47 -2.47 -1.25; N -1.13 -1.05 -2.52; W -0.96 2.04 2.09; N -3.14 -0.07 0.06; W 0.76 3.04 -0.58; N 2.50 -1.29 1.55; W 2.27 -2.30 -0.16; W 1.17 0.98 -2.95; W -2.73 1.92 -0.25; W -2.74 -0.09 2.09"}, "moving_most_across_the_top": "the guest", "at_the_end": {"neighbours": {"N": {"count": 5, "shortest_Å": 2.24, "mean_Å": 2.4}, "W": {"count": 12, "shortest_Å": 3.09, "mean_Å": 3.43}}, "charge_e": 1.93, "volume_Å³": 13.8, "moment_μB": 0.0}, "jump_Å": 2.19, "neighbours_left_behind": 6, "other_atoms_that_moved_over_1_Å": ["W 1.7", "W 1.5", "W 1.3"], "band": [[0.0, 0.0], [0.1, 0.33], [0.2, 0.45], [0.2, 0.64], [0.6, 1.45], [1.4, 2.28], [1.9, 2.03], [2.1, 1.74], [2.2, 1.41], [2.2, 0.99], [2.2, 0.68]], "other_bands'_tops_eV": ["1.97 (to no well)", "2.02 (unfinished)", "3.49 (unfinished)"], "moved_with_spin": false, "rise_in_the_cell's_pressure_from_start_to_top_GPa": 1.37}, "notes_on_the_results": {"doubts": ["Another band, which didn't settle, lay lower."]}}, {"cell": 2, "solution_energy_eV": {"r²SCAN": -1.86, "PBEsol": -1.68, "RPBE": -1.25}, "barrier_eV": {"r²SCAN": 2.44, "PBEsol": 2.34, "RPBE": 1.85}, "top_over_the_element_eV": {"r²SCAN": 0.58, "PBEsol": 0.65, "RPBE": 0.6}, "end_over_start_eV": {"r²SCAN": 0.71, "PBEsol": 0.59, "RPBE": 0.09}, "log10_of_the_hop's_rate_per_s": {"100 °C": {"r²SCAN": -20.1, "PBEsol": -18.7, "RPBE": -12.2, "spread": 7.9}, "400 °C": {"r²SCAN": -5.1, "PBEsol": -4.4, "RPBE": -0.7, "spread": 4.4}}, "host_settled_in_another_run_by_eV": {"r²SCAN": 0.53}, "in_r²SCAN": {"start's_distance_from_the_void_Å": 0.5, "at_the_start": {"neighbours": {"N": {"count": 7, "shortest_Å": 2.26, "mean_Å": 2.47}, "W": {"count": 13, "shortest_Å": 2.84, "mean_Å": 3.37}}, "charge_e": 1.87, "volume_Å³": 12.4, "moment_μB": 0.0, "atoms_near": "N 1.68 1.50 0.13; N -0.21 0.95 -2.08; N -0.95 -1.74 -1.36; N -2.29 0.67 0.77; N 2.00 -1.09 1.05; N 0.51 0.92 2.33; N -1.35 -2.10 1.20; W 0.43 -1.78 2.17; W 1.71 1.43 -1.98; W -2.72 -1.32 -0.19; W -1.84 -0.12 -2.66; W -1.55 0.97 2.69; W 2.66 0.76 1.80; W 0.87 2.86 1.46; W -0.19 -3.32 -0.12; W 2.95 -1.69 -0.71; N -0.42 3.47 -0.23"}, "host_atoms_displaced_over_1_Å_at_the_start": {"N": 4, "W": 1}, "rise_in_the_cell's_pressure_on_insertion_GPa": 2.29, "estimated_change_at_a_relaxed_volume_eV": {"solution_energy": -0.06, "barrier": -0.38}, "at_the_top": {"neighbours": {"N": {"count": 6, "shortest_Å": 2.21, "mean_Å": 2.43}, "W": {"count": 14, "shortest_Å": 2.85, "mean_Å": 3.39}}, "charge_e": 1.83, "volume_Å³": 12.5, "moment_μB": 0.0}, "moving_most_across_the_top": "the guest", "at_the_end": {"neighbours": {"N": {"count": 5, "shortest_Å": 2.26, "mean_Å": 2.41}, "W": {"count": 15, "shortest_Å": 3.02, "mean_Å": 3.4}}, "charge_e": 1.88, "volume_Å³": 12.8, "moment_μB": 0.0}, "jump_Å": 3.27, "neighbours_left_behind": 12, "other_atoms_that_moved_over_1_Å": ["W 2.4", "N 1.9", "W 1.6", "N 1.5", "N 1.3", "W 1.0"], "band": [[0.0, 0.0], [1.1, 0.17], [1.1, 0.58], [1.1, 0.53], [1.3, 1.12], [1.4, 1.12], [1.9, 1.81], [2.7, 2.44], [3.0, 1.93], [3.3, 1.04], [3.3, 0.85]], "other_bands'_tops_eV": ["1.93 (to no well)", "3.58 (unfinished)"], "moved_with_spin": false, "rise_in_the_cell's_pressure_from_start_to_top_GPa": 3.29}}, {"cell": 2, "solution_energy_eV": {"r²SCAN": -0.68, "PBEsol": -0.52, "RPBE": -0.45}, "barrier_eV": {"r²SCAN": 3.2, "PBEsol": 2.96, "RPBE": 2.72}, "top_over_the_element_eV": {"r²SCAN": 2.52, "PBEsol": 2.44, "RPBE": 2.28}, "end_over_start_eV": {"r²SCAN": 1.42, "PBEsol": 1.09, "RPBE": 1.32}, "log10_of_the_hop's_rate_per_s": {"100 °C": {"r²SCAN": -30.4, "PBEsol": -27.1, "RPBE": -23.9, "spread": 6.5}, "400 °C": {"r²SCAN": -10.8, "PBEsol": -9.0, "RPBE": -7.2, "spread": 3.6}}, "in_r²SCAN": {"start's_distance_from_the_void_Å": 1.6, "at_the_start": {"neighbours": {"N": {"count": 4, "shortest_Å": 2.26, "mean_Å": 2.33}, "W": {"count": 13, "shortest_Å": 2.85, "mean_Å": 3.38}}, "charge_e": 1.82, "volume_Å³": 13.2, "moment_μB": 0.0, "atoms_near": "N -0.59 2.00 0.87; N -1.69 0.21 -1.50; N -1.99 -0.45 1.10; N 0.28 -2.10 -1.26; W -2.52 1.33 0.15; W 2.61 -0.51 1.24; W 0.04 -0.84 -3.00; W 2.31 -1.54 -1.53; W 2.92 1.13 -0.68; N -0.21 0.73 3.20; W 1.17 -3.07 0.35; W -1.49 -0.76 3.00; N 1.69 -2.10 2.17; W 1.24 3.09 1.02; N -0.94 -2.53 2.29"}, "host_atoms_displaced_over_1_Å_at_the_start": {"N": 3, "W": 2}, "rise_in_the_cell's_pressure_on_insertion_GPa": 4.97, "estimated_change_at_a_relaxed_volume_eV": {"solution_energy": -0.41, "barrier": -0.38}, "at_the_top": {"neighbours": {"N": {"count": 5, "shortest_Å": 2.26, "mean_Å": 2.59}, "W": {"count": 9, "shortest_Å": 2.88, "mean_Å": 3.25}}, "charge_e": 1.79, "volume_Å³": 14.4, "moment_μB": 0.0, "atoms_near": "N -2.03 0.83 -0.55; N 2.09 -0.85 0.23; N 0.21 1.92 1.35; W -1.84 1.86 1.20; W -2.43 -1.40 -1.03; N -2.40 -1.53 1.02; N 0.96 -0.92 -2.76; W 2.96 0.97 -0.42; W 1.50 -2.36 -1.44; W 1.42 -2.53 1.30; N 0.05 -0.38 3.28; W -1.01 -1.94 2.51; N 0.21 3.25 -0.93; W -1.52 2.55 -1.66; N -0.68 1.47 -3.07; N -1.51 -3.11 -0.79; W -0.41 1.41 3.25; W 2.82 -0.37 2.20"}, "moving_most_across_the_top": "the guest", "at_the_end": {"neighbours": {"N": {"count": 4, "shortest_Å": 2.19, "mean_Å": 2.3}, "W": {"count": 12, "shortest_Å": 2.95, "mean_Å": 3.33}}, "charge_e": 1.75, "volume_Å³": 13.2, "moment_μB": 0.0}, "jump_Å": 2.92, "neighbours_left_behind": 11, "other_atoms_that_moved_over_1_Å": ["N 2.4", "W 2.0", "N 1.3", "W 1.1", "N 1.1", "W 1.0"], "band": [[0.0, 0.0], [0.4, 2.3], [0.5, 1.72], [0.6, 1.7], [0.8, 1.62], [0.8, 2.45], [0.9, 1.78], [2.2, 3.22], [2.9, 1.78], [3.0, 1.35], [2.9, 1.42]], "band's_warnings": ["neb_end_point"], "moved_with_spin": false, "rise_in_the_cell's_pressure_from_start_to_top_GPa": 2.0}}, {"cell": 3, "solution_energy_eV": {"r²SCAN": -1.32, "PBEsol": -1.35, "RPBE": -0.92}, "barrier_eV": {"r²SCAN": 2.5, "PBEsol": 2.38, "RPBE": 2.13}, "top_over_the_element_eV": {"r²SCAN": 1.17, "PBEsol": 1.03, "RPBE": 1.21}, "end_over_start_eV": {"r²SCAN": 2.37, "PBEsol": 2.22, "RPBE": 1.96}, "log10_of_the_hop's_rate_per_s": {"100 °C": {"r²SCAN": -20.9, "PBEsol": -19.3, "RPBE": -15.8, "spread": 5.1}, "400 °C": {"r²SCAN": -5.6, "PBEsol": -4.7, "RPBE": -2.8, "spread": 2.8}}, "host_settled_in_another_run_by_eV": {"r²SCAN": 0.32}, "in_r²SCAN": {"start's_distance_from_the_void_Å": 1.3, "at_the_start": {"neighbours": {"N": {"count": 5, "shortest_Å": 2.31, "mean_Å": 2.43}, "W": {"count": 14, "shortest_Å": 3.04, "mean_Å": 3.44}}, "charge_e": 1.86, "volume_Å³": 13.2, "moment_μB": 0.0, "atoms_near": "N -1.46 0.92 1.53; N 1.57 -1.42 1.00; N -2.18 -0.57 -0.99; N 0.54 -1.22 -2.09; N -0.95 2.30 -0.63; W 0.74 2.34 -1.80; W -1.18 -2.27 -1.66; W 2.77 0.23 1.46; N -2.33 -1.62 1.36; W 0.08 1.66 2.73; W -1.37 -0.75 2.84; W -2.25 1.54 -1.88; W 2.23 -0.28 -2.47; W -3.24 0.24 0.91; N 3.41 -0.32 -0.61; N 0.14 -3.43 -0.66; W 2.00 2.76 1.01; W 1.34 -1.02 3.15"}, "host_atoms_displaced_over_1_Å_at_the_start": {"N": 2, "W": 1}, "rise_in_the_cell's_pressure_on_insertion_GPa": 3.43, "estimated_change_at_a_relaxed_volume_eV": {"solution_energy": -0.14, "barrier": -0.21}, "at_the_top": {"neighbours": {"N": {"count": 7, "shortest_Å": 2.29, "mean_Å": 2.44}, "W": {"count": 8, "shortest_Å": 2.9, "mean_Å": 3.26}}, "charge_e": 1.92, "volume_Å³": 12.8, "moment_μB": 0.0, "atoms_near": "N 1.26 0.44 -1.85; N 0.57 0.04 2.25; N -0.78 -1.30 -1.81; N -1.59 1.35 -1.24; N 0.67 2.25 0.63; N -0.65 -2.29 0.58; N -2.52 0.53 1.07; W -2.77 -0.40 -0.73; W -0.29 1.01 -2.71; W 0.35 -1.89 2.20; W 1.98 1.34 1.80; W -0.84 3.05 -0.38; W -1.93 -2.87 -0.89"}, "moving_most_across_the_top": "N, 2.5 Å from the guest", "at_the_end": {"neighbours": {"N": {"count": 7, "shortest_Å": 2.28, "mean_Å": 2.43}, "W": {"count": 11, "shortest_Å": 2.85, "mean_Å": 3.42}}, "charge_e": 1.91, "volume_Å³": 12.6, "moment_μB": 0.0}, "jump_Å": 2.24, "neighbours_left_behind": 10, "other_atoms_that_moved_over_1_Å": ["N 1.7", "W 1.5", "N 1.3"], "band": [[0.0, 0.0], [0.1, 0.33], [0.5, 0.19], [0.7, 0.85], [0.8, 0.87], [0.8, 1.32], [0.8, 1.37], [0.7, 1.52], [1.5, 2.26], [2.0, 2.53], [2.2, 2.43]], "band's_warnings": ["neb_end_point"], "other_bands'_tops_eV": ["3.60 (unfinished)"], "moved_with_spin": false, "rise_in_the_cell's_pressure_from_start_to_top_GPa": 1.68}}, {"cell": 3, "took_the_site_of_a_host_atom": "W", "solution_energy_eV": {"r²SCAN": -1.53, "PBEsol": -1.94, "RPBE": -1.03}, "barrier_eV": {"r²SCAN": 2.04, "PBEsol": 2.25, "RPBE": 1.79}, "top_over_the_element_eV": {"r²SCAN": 0.51, "PBEsol": 0.31, "RPBE": 0.76}, "end_over_start_eV": {"r²SCAN": 0.77, "PBEsol": 0.53, "RPBE": 0.79}, "log10_of_the_hop's_rate_per_s": {"100 °C": {"r²SCAN": -14.7, "PBEsol": -17.6, "RPBE": -11.3, "spread": 6.3}, "400 °C": {"r²SCAN": -2.1, "PBEsol": -3.7, "RPBE": -0.3, "spread": 3.4}}, "host_settled_in_another_run_by_eV": {"r²SCAN": 1.15}, "in_r²SCAN": {"start's_distance_from_the_void_Å": 2.0, "at_the_start": {"neighbours": {"N": {"count": 6, "shortest_Å": 2.22, "mean_Å": 2.47}, "W": {"count": 12, "shortest_Å": 2.82, "mean_Å": 3.21}}, "charge_e": 1.77, "volume_Å³": 12.0, "moment_μB": 0.0, "atoms_near": "N -0.42 -1.00 1.94; N 1.03 -0.16 -2.00; N 2.12 -0.32 0.73; N -2.11 0.94 0.46; N 0.42 -2.65 0.04; W -2.29 -1.16 1.16; W 0.92 1.93 -1.89; W -0.77 -0.81 -2.79; N -1.14 1.33 -2.46; W 1.40 -2.07 1.83; W 0.30 0.50 3.07; W 2.60 1.76 0.46; W 2.87 -0.77 -1.17; N 1.33 2.07 2.11; W -1.59 2.81 -0.76; W -2.90 0.59 -1.49; W 0.70 3.38 0.43; W -1.12 -3.15 -1.26"}, "host_atoms_displaced_over_1_Å_at_the_start": {"N": 2, "W": 3}, "rise_in_the_cell's_pressure_on_insertion_GPa": 1.4, "estimated_change_at_a_relaxed_volume_eV": {"solution_energy": -0.07, "barrier": -0.37}, "at_the_top": {"neighbours": {"N": {"count": 6, "shortest_Å": 2.21, "mean_Å": 2.38}, "W": {"count": 9, "shortest_Å": 2.77, "mean_Å": 3.27}}, "charge_e": 1.89, "volume_Å³": 12.4, "moment_μB": 0.0, "atoms_near": "N -0.16 0.23 2.19; N 1.43 -1.62 0.53; N 1.03 1.22 -1.60; N -0.16 -1.18 -1.97; N -2.20 -1.15 0.62; N 2.03 1.21 1.29; W -2.14 0.38 1.71; W -0.93 0.79 -2.58; W 1.68 -0.71 2.39; W 1.79 -1.94 -1.56; W 2.89 0.92 -0.71; N -2.03 2.40 0.81; N -0.90 2.76 -1.68"}, "moving_most_across_the_top": "the guest", "at_the_end": {"neighbours": {"N": {"count": 6, "shortest_Å": 2.32, "mean_Å": 2.54}, "W": {"count": 12, "shortest_Å": 2.88, "mean_Å": 3.28}}, "charge_e": 1.79, "volume_Å³": 13.1, "moment_μB": 0.0}, "jump_Å": 3.67, "neighbours_left_behind": 12, "other_atoms_that_moved_over_1_Å": ["N 2.0", "W 1.7", "W 1.5", "W 1.3", "N 1.2", "W 1.0", "N 1.0"], "band": [[0.0, 0.0], [0.1, 0.74], [0.1, 0.98], [1.0, 1.5], [1.5, 1.96], [2.4, 0.63], [3.3, 0.28], [3.4, 0.6], [3.6, -0.09], [3.9, -0.06], [3.7, 0.86]], "band's_warnings": ["neb_end_point"], "other_bands'_tops_eV": ["2.82", "3.34 (unfinished)", "4.78 (unfinished)"], "moved_with_spin": false, "rise_in_the_cell's_pressure_from_start_to_top_GPa": 3.05}}], "run_times": ["a search for paths on the learned potential PET-MAD-S 1.6 (109 atoms): 4,080 s on 16 vCPUs (AMD EPYC).", "r²SCAN relaxations and elastic bands in our DFT code, for a guest in a void, 13 runs (109 atoms): 437 to 4,757 s each on 16 vCPUs (AMD EPYC 9755, AMD EPYC 9R45, Intel Xeon, Intel Xeon 6975P-C).", "searches for saddles and their ends with a learned potential, and not DFT, 6 runs (109 atoms): 11 to 95 s each on one shared H100.", "searches for lower electronic states, and single points in r²SCAN, PBEsol and RPBE, in our DFT code, 4 runs (109 atoms): 2,637 to 6,307 s each on 16 vCPUs (AMD EPYC, AMD EPYC 9755, Intel Xeon).", "a search for paths on the learned potential PET-MAD-S 1.6, 4 runs (109 atoms): 1,194 to 2,492 s each on 4 vCPUs (AMD EPYC, Intel Xeon).", "searches for lower electronic states, and single points in r²SCAN, PBEsol and RPBE, in our DFT code, 4 runs (108 to 109 atoms): 35 to 102 s each on one H100.", "r²SCAN relaxation of an element's crystal in our DFT code (2 atoms): 22 s on 8 vCPUs (AMD EPYC).", "PBEsol relaxation of an element's crystal in our DFT code (2 atoms): 14 s on 8 vCPUs (AMD EPYC).", "RPBE relaxation of an element's crystal in our DFT code (2 atoms): 13 s on 8 vCPUs (AMD EPYC).", "searches for lower electronic states, and single points in r²SCAN, PBEsol and RPBE, in our DFT code, 3 runs (108 atoms): 32 to 42 s each on one H200."]}